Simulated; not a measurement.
{"formula": "K2LiScCl6", "space_group": "P2_1/c", "property": "effective masses", "method": {"name": "r²SCAN+rVV10 without spin–orbit coupling or phonons, as the bare bands' conductivity masses, averaged over each edge's carriers at 300 K", "program": "The DFT code and BoltzTraP2 26.3.1"}, "notes": ["A carrier's mass is the harmonic mean over directions.", "The distance to the next band is the least at one k-point, among the states within 0.1 eV of the edge.", "The remaining notes are on the crystal's structure and ground state.", "The gap of a halide in r²SCAN+rVV10 is typically 25 to 35% too narrow, by our tests."], "caution": "Some of these results are doubtful; see the notes after them.", "structure": {"cell": {"a": 6.922, "b": 7.035, "c": 12.066, "beta": 124.83}, "sites": [["K", "4e", 0.237, 0.0483, 0.7494], ["Li", "2a", 0, 0, 0], ["Sc", "2d", 0.5, 0, 0.5], ["Cl", "4e", 0.179, 0.2048, 0.4679], ["Cl", "4e", 0.2665, 0.7118, 0.4699], ["Cl", "4e", 0.3146, 0.0057, 0.2532]], "relaxed_in": "r²SCAN+rVV10", "starting_structure": "a calculated one from the Alexandria database"}, "values": {"electron_mass_mₑ": 7.4, "electron_masses_by_direction_mₑ": {"at 6° from the normal to the ab plane": 5.8, "along b": 7.5, "at 6° from a": 10}, "electron_density_of_states_mass_mₑ": 9.3, "effective_density_of_conduction_states_at_300_K_per_cm3": 7.1e+20, "conduction_bottom_at": "Γ", "distance_to_the_next_conduction_band_eV": 0.0, "hole_mass_mₑ": 3.1, "hole_masses_by_direction_mₑ": {"normal to the ab plane": 2.1, "along a": 3.9, "along b": 4.2}, "hole_density_of_states_mass_mₑ": 8.1, "effective_density_of_valence_states_at_300_K_per_cm3": 5.8e+20, "valence_top_at": "Γ", "distance_to_the_next_valence_band_eV": 0.0}, "ground_state": {"method": "r²SCAN+rVV10", "program": "dft", "energy_above_hull_meV_per_atom": 0, "magnetic_order": "none"}, "notes_on_the_results": {"notes": ["The remaining notes are on the crystal's structure and ground state.", "Learned potentials relaxed some other structures of this formula and put them higher, and DFT didn't calculate them, so one may still be lower."], "on_the_method": {"known_error": "We have no test on bands as narrow as its electrons' and holes', whose masses depend strongly on the functional, and whose real carriers often hop as small polarons."}}, "run_times": {"this_property": ["r²SCAN+rVV10 single point with band energies, 5 runs (20 atoms, 24 k-points): from 10 s (bands at 39 k-points) to 40 s (bands at 320 k-points) on 16 vCPUs (Intel Xeon), summing to 2.4 min.", "BoltzTraP2, band interpolation and Boltzmann transport (20 atoms, 18 bands, 535 irreducible k-points): 11 s on 4 vCPUs (AMD EPYC).", "Together these used 39 vCPU-minutes."]}}